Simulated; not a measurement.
{"formula": "Y6Ni2Ru", "space_group": "Immm", "property": "electric field gradients and quadrupole couplings", "method": {"name": "r²SCAN", "program": "our DFT code", "known_error": "In our tests on 74 crystals, 83 quadrupole couplings of various elements lay typically 10% from the measured ones, and within 25% four times in five, though small ones can be far off."}, "notes": ["The gradients are for atoms at rest. Vzz is the tensor's principal value of largest size. A coupling is the size of eQVzz/h, for the isotope's tabulated quadrupole moment Q (Stone, IAEA, INDC(NDS)-0833, 2021). A site's number counts its element's sites in the structure's order."], "caution": "Some of these results are doubtful; see the notes after them.", "structure": {"cell": {"a": 9.407, "b": 9.56, "c": 9.505}, "sites": [["Y", "8l", 0, 0.1887, 0.1728], ["Y", "8m", 0.3169, 0, 0.2679], ["Y", "8n", 0.3265, 0.2539, 0], ["Ni", "4e", 0.1597, 0, 0], ["Ni", "4i", 0, 0, 0.384], ["Ru", "2b", 0, 0.5, 0.5], ["Ru", "2d", 0.5, 0, 0.5]], "relaxed_in": "r²SCAN", "starting_structure": "a calculated one from the Alexandria database"}, "values": {"sites": {"Y1": {"Vzz_1e21_V_per_m2": -4.24, "asymmetry": 0.43}, "Y2": {"Vzz_1e21_V_per_m2": 4.15, "asymmetry": 0.69}, "Y3": {"Vzz_1e21_V_per_m2": -4.74, "asymmetry": 0.43}, "Ni1": {"Vzz_1e21_V_per_m2": 1.59, "asymmetry": 0.53, "Vzz_axis": "along c", "isotope": "61Ni", "quadrupole_coupling_size_MHz": 6.21, "highest_NQR_line_MHz": 3.25}, "Ni2": {"Vzz_1e21_V_per_m2": 4.17, "asymmetry": 0.91, "Vzz_axis": "along c (towards a neighbouring Ni)", "isotope": "61Ni", "quadrupole_coupling_size_MHz": 16.4, "highest_NQR_line_MHz": 9.23}, "Ru1": {"Vzz_1e21_V_per_m2": -2.79, "asymmetry": 0.57, "isotope": "101Ru", "quadrupole_coupling_size_MHz": 31.0, "highest_NQR_line_MHz": 8.81}, "Ru2": {"Vzz_1e21_V_per_m2": -18.2, "asymmetry": 0.47, "isotope": "101Ru", "quadrupole_coupling_size_MHz": 202, "highest_NQR_line_MHz": 58.4}}}, "ground_state": {"method": "r²SCAN", "program": "our DFT code", "energy_above_hull_meV_per_atom": 48, "magnetic_order": "none"}, "notes_on_the_results": {"notes": ["By Löwdin's projections, Ni1's d orbitals hold 8.90 electrons, and dxy + dx²−y² − (dxz + dyz)/2 − dz² is −0.08, with z along the axis of Vzz; Ni2's d orbitals hold 8.89 electrons, and dxy + dx²−y² − (dxz + dyz)/2 − dz² is +0.05, with z along the axis of Vzz. These counts move charge from anions to cations, so they compare only between sites with like neighbours, and to about 0.03 electron. A positive imbalance makes Vzz more positive, but uneven p orbitals, which aren't counted, often outweigh it.", "The gradient at Ni1 and Ni2 is less sure than the known error says. In our repeats of gradients over 0.3 × 10²¹ V/m² that passed our other checks, our DFT code's and VASP's sizes differed by over a quarter at 17 of 48 sites of Ni and 12 of 44 of Ir, against 4% of all others.", "At Y1, Y2, Y3, Ru1 and Ru2, a coarser mesh of k-points may change the gradient by up to a quarter, or by 0.04 × 10²¹ V/m² where it is small.", "Where the asymmetry is near 1, Vzz's sign and axis say little."]}, "run_times": {"this_property": ["Our DFT code, r²SCAN single point with electric field gradients, 2 runs (18 atoms): 21 s (6×6×6 k-mesh) and 62 s (500 k-points) on 16 vCPUs (Intel Xeon).", "Our DFT code, r²SCAN single point (18 atoms, 6×6×6 k-mesh): 29 s on 16 vCPUs (AMD EPYC).", "Together these used 30 vCPU-minutes."]}}